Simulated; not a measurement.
{"formula": "Li2Mo2O5(SeO3)2", "space_group": "Pmn2_1", "property": "a calculation that gave no result", "of": "relaxed structure and ground state", "method": {"name": "PBEsol", "program": "VASP 6.6.1", "in_general": "The crystal is relaxed with density functional theory in VASP, a plane-wave PAW code, using PBEsol, a GGA functional, with spin. DFT starts from a learned potential's guess (PET-MAD or PET-OMat) where that lies near the starting structure, and from the starting structure too where the guess goes far. A few collinear magnetic orders are tried wherever a moment survives, and the relaxation keeps the starting symmetry unless such an order lowers it. All this is at 0 K, for perfectly ordered crystals, without zero-point energy, spin–orbit coupling, a Hubbard U or long-range dispersion forces. VASP gives the energies, forces and stresses, and our own optimiser moves the atoms and the cell, with the stress corrected for the finite cutoff."}, "notes": ["Its times may leave out other runs that it had begun."], "structure": {"relaxed_in": null, "starting_structure": "a measured one from the Crystallography Open Database", "before_relaxation": {"space_group": "Pmn2_1", "cell": {"a": 8.269, "b": 16.655, "c": 19.232}, "sites": [["Li", "2a", 0, 0.0016, 0], ["Li", "2a", 0, 0.0117, 0.4862], ["Li", "2a", 0, 0.4912, 0.2506], ["Li", "2a", 0, 0.4953, 0.7346], ["Li", "4b", 0.216, 0.3392, 0.4954], ["Li", "4b", 0.223, 0.1666, 0.2443], ["Li", "4b", 0.234, 0.6741, 0.4864], ["Li", "4b", 0.235, 0.838, 0.2448], ["Mo", "4b", 0.2011, 0.8625, 0.5733], ["Mo", "4b", 0.2022, 0.8428, 0.0637], ["Mo", "4b", 0.2037, 0.0024, 0.8477], ["Mo", "4b", 0.2042, 0.6478, 0.8172], ["Mo", "4b", 0.2061, 0.4896, 0.0961], ["Mo", "4b", 0.2066, 0.3508, 0.8149], ["Se", "2a", 0, 0.0107, 0.2245], ["Se", "2a", 0, 0.1726, 0.8814], ["Se", "2a", 0, 0.2366, 0.3904], ["Se", "2a", 0, 0.2642, 0.6385], ["Se", "2a", 0, 0.2661, 0.1167], ["Se", "2a", 0, 0.4655, 0.9284], ["Se", "2a", 0, 0.5183, 0.4701], ["Se", "2a", 0, 0.6584, 0.1257], ["Se", "2a", 0, 0.7058, 0.6767], ["Se", "2a", 0, 0.7807, 0.3693], ["Se", "2a", 0, 0.7983, 0.9206], ["Se", "2a", 0, 0.9834, 0.6806], ["O", "2a", 0, 0.0039, 0.7673], ["O", "2a", 0, 0.0078, 0.8986], ["O", "2a", 0, 0.1024, 0.2551], ["O", "2a", 0, 0.1826, 0.6853], ["O", "2a", 0, 0.2693, 0.8493], ["O", "2a", 0, 0.274, 0.0322], ["O", "2a", 0, 0.3126, 0.4442], ["O", "2a", 0, 0.4021, 0.7925], ["O", "2a", 0, 0.4801, 0.0161], ["O", "2a", 0, 0.4916, 0.1455], ["O", "2a", 0, 0.5989, 0.7867], ["O", "2a", 0, 0.613, 0.4939], ["O", "2a", 0, 0.7242, 0.8604], ["O", "2a", 0, 0.7544, 0.0942], ["O", "2a", 0, 0.7878, 0.6239], ["O", "2a", 0, 0.8003, 0.2857], ["O", "2a", 0, 0.8915, 0.0326], ["O", "2a", 0, 0.9177, 0.5523], ["O", "4b", 0.1546, 0.1971, 0.1355], ["O", "4b", 0.1548, 0.2505, 0.578], ["O", "4b", 0.1555, 0.2572, 0.3317], ["O", "4b", 0.1561, 0.7279, 0.7305], ["O", "4b", 0.1567, 0.4736, 0.5182], ["O", "4b", 0.1572, 0.616, 0.0809], ["O", "4b", 0.157, 0.9625, 0.2691], ["O", "4b", 0.159, 0.4019, 0.92], ["O", "4b", 0.1586, 0.7119, 0.3798], ["O", "4b", 0.1604, 0.1331, 0.8372], ["O", "4b", 0.1613, 0.92, 0.6756], ["O", "4b", 0.162, 0.7701, 0.9706], ["O", "4b", 0.1678, 0.9822, 0.4151], ["O", "4b", 0.1704, 0.0925, 0.5247], ["O", "4b", 0.1696, 0.4099, 0.2693], ["O", "4b", 0.1714, 0.065, 0.0435], ["O", "4b", 0.1712, 0.5716, 0.2944], ["O", "4b", 0.172, 0.4907, 0.6656], ["O", "4b", 0.1996, 0.873, 0.1486], ["O", "4b", 0.2009, 0.7931, 0.5076], ["O", "4b", 0.217, 0.902, 0.8334], ["O", "4b", 0.2223, 0.6094, 0.8992], ["O", "4b", 0.2358, 0.2891, 0.7452], ["O", "4b", 0.2369, 0.3889, 0.0828]]}}, "notes_on_the_results": {"notes": ["It was stopped before it finished."]}, "run_times": {"this_calculation": ["The learned potential PET-MAD, first guess at the structure, which DFT may not use (204 atoms): 54 s on 4 vCPUs (Intel Xeon).", "VASP, PBEsol single point (204 atoms, 4 k-points, spin-polarised, light settings): 3.4 h on 32 vCPUs (Intel Xeon).", "The learned potential PET-OMat, finite-difference Hessian to precondition DFT's relaxation (204 atoms): 3.2 min on 4 vCPUs (AMD EPYC).", "VASP, PBEsol relaxation, unfinished (204 atoms, 4 k-points): 10 h on 32 vCPUs (Intel Xeon).", "Together these used 429 vCPU-hours."]}}